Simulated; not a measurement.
{"formula": "Ag5(PO4)Se", "space_group": "P4/nmm", "property": "elastic stiffness", "method": {"name": "r²SCAN, from the stresses under strains of about 1% with the atoms relaxed, at 0 K", "program": "dft", "known_error": "In our tests of r²SCAN on semiconductors and insulators without moments, the bulk modulus was typically 6% from the measured one (167 crystals), and the shear modulus 4%, mostly too high (57)."}, "notes": ["The constants are the independent ones, in Voigt's notation, with x along a and y in the plane of a and b.", "The first three moduli are a polycrystal's, as Hill's means of Reuss's and Voigt's bounds, and they give the sound speeds and the Debye temperature. The hydrostatic bulk modulus is a single crystal's, in the limit of zero pressure. The minimum conductivity is Cahill's estimate of what vibrations alone would carry in the same solid fully disordered, at high temperature, and isn't the crystal's.", "An elastically stable crystal can still have unstable vibrations.", "The remaining notes are on the crystal's structure and ground state.", "r²SCAN puts Cu's and Ag's filled d levels too high, so such a compound's gap is typically 0.8 to 1.5 eV too narrow, and can close."], "values": {"bulk_modulus_GPa": 69.8, "shear_modulus_GPa": 21.8, "young_modulus_GPa": 59.3, "poisson_ratio": 0.36, "elastically_stable": true, "elastic_constants_GPa": {"C11": 88.6, "C12": 56.2, "C13": 60.4, "C33": 99.7, "C44": 25.8, "C66": 27.2}, "density_g_per_cm3": 6.88, "hydrostatic_bulk_modulus_GPa": 69.6, "bulk_modulus_bounds_GPa": [69.6, 70.1], "shear_modulus_bounds_GPa": [21.3, 22.4], "universal_anisotropy_index": 0.28, "bulk_over_shear_modulus": 3.2, "young_moduli_along_x_y_z_GPa": [44.6, 44.6, 49.3], "linear_compressibilities_along_x_y_z_per_TPa": [5.5, 5.5, 3.36], "longitudinal_sound_speed_km_per_s": 3.79, "transverse_sound_speed_km_per_s": 1.78, "mean_sound_speed_km_per_s": 2.01, "debye_temperature_K": 239, "minimum_lattice_thermal_conductivity_W_per_m_K": 0.65}, "structure": {"origin_choice": 2, "cell": {"a": 6.872, "c": 7.29}, "sites": [["Ag", "2c", 0.25, 0.25, 0.0308], ["Ag", "8j", 0.032, 0.032, 0.3053], ["P", "2a", 0.75, 0.25, 0], ["O", "8i", 0.25, 0.5656, 0.8775], ["Se", "2c", 0.25, 0.25, 0.5082]], "relaxed_in": "r²SCAN", "starting_structure": "a calculated one from the Materials Project"}, "ground_state": {"method": "r²SCAN", "program": "dft", "energy_above_hull_meV_per_atom": 0, "magnetic_order": "none"}, "run_times": {"this_property": ["r²SCAN relaxation in a fixed cell for the elastic constants, 4 runs (22 atoms, 150 k-points): from 22 s (4 steps) to 2.8 min (5 steps) on 16 vCPUs, summing to 4.6 min.", "r²SCAN relaxation in a fixed cell for the elastic constants (22 atoms, 150 k-points, 2 steps): 56 s on 4 vCPUs (Intel Xeon Platinum 8375C).", "Together these used 77 vCPU-minutes."]}}